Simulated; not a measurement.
{"formula": "Rb2HgSnTe4", "space_group": "I-42m", "property": "dielectric response", "method": {"name": "r²SCAN perturbation theory for the field, and r²SCAN+rVV10 finite displacements for the vibrations, at 0 K", "program": "dft", "known_error": "In our tests against measurements, in r²SCAN, electronic permittivities of main-group and closed-shell compounds were typically 4% too high (65 crystals), and static ones under 20 were 4% off (85, mostly measured at room temperature)."}, "notes": ["In our tests on crystals that have gaps under 1.5 eV and no Pb or Bi, the electronic permittivity was up to 40% off.", "The indices and the reflectance, at normal incidence, hold well below the gap and above the vibrations, and the polarisability is by Clausius and Mossotti's relation. A single permittivity is a mean over directions, and the single index and the reflectance follow from the mean electronic permittivity. The principal indices are listed lowest first, and the birefringence is their spread.", "Tensors have x along a and y in the plane of a and b, and a Born tensor is that of the atom at its site's listed position, with a row for each direction of the field.", "The listed frequencies are harmonic, at Γ and transverse, with each degenerate set given once. Stability away from Γ wasn't calculated.", "The static permittivity is for a cell that keeps its shape, so it leaves out any part from a piezoelectric strain.", "The values leave out spin–orbit coupling.", "The remaining notes are on the crystal's structure and ground state.", "Without spin–orbit coupling, a narrow gap in r²SCAN+rVV10 of a compound of Sb, Te, Hg or Tl can be too wide as well as too narrow.", "With spin–orbit coupling a gap in r²SCAN+rVV10 is usually too narrow, so it needn't be nearer the real one than the gap without."], "caution": "Some of these results are doubtful; see the notes after them.", "values": {"static_permittivity": 11.3, "electronic_permittivity": 7.48, "ionic_permittivity": 3.85, "refractive_index": 2.74, "principal_refractive_indices": [2.529, 2.529, 3.107], "birefringence": 0.577, "reflectance_below_the_gap": 0.216, "electronic_polarisability_Å3_per_formula_unit": 46.8, "static_permittivity_tensor": [[9.59, 0, 0], [0, 9.59, 0], [0, 0, 14.8]], "electronic_permittivity_tensor": [[6.4, 0, 0], [0, 6.4, 0], [0, 0, 9.65]], "born_charges_e": [{"site": "Rb", "mean": 1.24, "tensor": [[1.38, 0, 0], [0, 1.34, 0], [0, 0, 1.01]]}, {"site": "Hg", "mean": 2.62, "tensor": [[2.02, 0, 0], [0, 2.02, 0], [0, 0, 3.82]]}, {"site": "Sn", "mean": 2.71, "tensor": [[1.99, 0, 0], [0, 1.99, 0], [0, 0, 4.15]]}, {"site": "Te", "mean": -1.95, "tensor": [[-1.68, -0.25, -0.42], [-0.25, -1.68, -0.42], [-0.01, -0.01, -2.5]]}], "infrared_active_frequencies_cm-1": [29, 59, 62, 63, 77, 94, 100, 112, 177, 189], "permittivity_that_each_adds": [0.0, 0.08, 0.05, 0.52, 0.12, 0.46, 0.82, 1.33, 0.24, 0.21], "other_optical_frequencies_cm-1": [53, 78, 103, 104, 130], "highest_polar_longitudinal_frequency_cm-1": 196}, "structure": {"cell": {"a": 8.789, "c": 7.418}, "sites": [["Rb", "4c", 0, 0.5, 0], ["Hg", "2a", 0, 0, 0], ["Sn", "2b", 0, 0, 0.5], ["Te", "8i", 0.1726, 0.1726, 0.2615]], "relaxed_in": "r²SCAN+rVV10", "starting_structure": "a measured one from the Crystallography Open Database"}, "ground_state": {"method": "r²SCAN+rVV10", "program": "dft", "energy_above_hull_meV_per_atom": 0, "magnetic_order": "none"}, "notes_on_the_results": {"notes": ["The least direct gap is only 1.14 eV in r²SCAN+rVV10, whose gaps are usually too narrow, so the electronic permittivity and the figures that grow with it may be too large. In our tests r²SCAN's ε∞ was 7% above measurement in GaAs, but 29% in Cu₂O, whose band edge has d states.", "Of the 3.85 that the ions add to the mean permittivity, 1.33 comes from the vibration at 112 cm⁻¹ (kinetic energy 59% Te and 30% Hg), 0.82 from that at 100 cm⁻¹ (50% Rb and 49% Te) and 0.52 from that at 63 cm⁻¹ (71% Rb, 17% Hg and 10% Te). The polar vibrations' mean frequency, weighted by what each adds and taken over inverse squares, is 95 cm⁻¹.", "The lowest optical vibration's kinetic energy is 49% Hg, 29% Te and 15% Rb, and the highest one's 58% Sn and 39% Te."]}, "run_times": {"this_property": ["r²SCAN+rVV10 finite-difference Γ-point phonons with their ground state (8 atoms, 5×5×5 k-mesh): 59 s on 16 vCPUs (AMD EPYC).", "r²SCAN DFPT permittivity and Born charges with their ground state (8 atoms, 5×5×5 k-mesh, further k-points of its own for the field's response): 29 s on 16 vCPUs (AMD EPYC).", "Together these used 23 vCPU-minutes."]}}